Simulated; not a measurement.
{"material": "amorphous La₄₉Hf₂₆Ba₂₅ oxynitride with 13% N", "nominal_atomic_percent": {"Ba": 10.36, "Hf": 10.77, "La": 20.31, "N": 7.61, "O": 50.95}, "how_its_cells_were_made": "The learned potential PET-MAD-S 1.6 cooled 6 melts of about 99 atoms (starting temperature 4400 to 4500 K) at 96 to 99 K/ps, with its pressure corrected to DFT's, to 45% of their starting temperature, and then to 300 K in a few ps. VASP, in r²SCAN+rVV10 without spin, then relaxed each glass's atoms and volume at 0 K. Springs kept the hot anions from pairing. So fast a quench leaves more disorder than a real glass has, and the composition may really crystallise or unmix.", "cell": "Number 4 of 6. One cell's values scatter about the glass's.", "atoms_in_the_cell": {"Ba": 10, "Hf": 11, "La": 19, "N": 7, "O": 50}, "structure": {"method": "A learned potential's quench, last relaxed in r²SCAN+rVV10 by our DFT code.", "cubic_cell_side_angstrom": 12.106, "positions_angstrom": {"Ba": [[6.93, 11.07, 1.3], [8.8, 5.3, 2.32], [4.08, 8.3, 6.15], [0.41, 6.87, 0.8], [11.98, 10.33, 11.02], [2.17, 11.08, 8.08], [7.84, 6.53, 6.14], [8.46, 1.98, 4.15], [4.62, 2.93, 2.03], [6.33, 9.47, 9.79]], "Hf": [[6.25, 8.04, 3.3], [4.93, 11.46, 4.73], [8.11, 10.52, 4.95], [10.81, 3.69, 11.34], [10.68, 11.89, 2.13], [9.23, 7.38, 11.21], [9.64, 8.77, 2.07], [2.18, 5.22, 6.26], [2.4, 4.47, 11.34], [10.23, 3.71, 6.58], [1.3, 1.54, 11.57]], "La": [[4.64, 4.18, 8.6], [4.46, 0.89, 10.97], [11.83, 0.32, 5.51], [1.04, 2.72, 8.33], [9.88, 0.98, 8.95], [5.61, 6.11, 0.03], [3.04, 7.45, 9.64], [3.56, 9.24, 0.54], [8.12, 4.61, 9.37], [11.98, 3.16, 2.54], [11.44, 6.34, 8.69], [11.46, 6.24, 4.78], [6.72, 0.98, 7.53], [10.33, 9.67, 7.42], [3.14, 2.04, 5.43], [8.01, 2.35, 0.29], [2.16, 0.02, 2.56], [3.0, 6.19, 3.08], [0.95, 9.19, 4.26]], "N": [[9.95, 4.3, 4.69], [2.67, 2.76, 10.37], [6.13, 9.91, 3.99], [10.19, 5.56, 10.63], [0.24, 4.69, 6.82], [9.18, 2.77, 10.44], [10.1, 3.47, 1.09]], "O": [[0.38, 10.27, 6.27], [0.16, 11.18, 3.38], [8.19, 7.7, 3.24], [10.26, 8.35, 9.78], [0.75, 3.61, 0.23], [5.04, 7.63, 1.79], [8.94, 0.51, 1.38], [1.87, 6.94, 5.14], [8.51, 2.55, 6.99], [0.65, 5.37, 2.94], [11.16, 2.0, 7.19], [1.48, 1.66, 3.87], [11.31, 11.29, 8.81], [6.74, 4.3, 1.19], [3.12, 10.57, 4.43], [1.27, 5.66, 10.22], [0.11, 0.67, 1.03], [10.67, 1.26, 3.57], [7.46, 6.65, 10.66], [4.56, 0.16, 6.53], [1.96, 12.02, 10.65], [9.57, 5.22, 7.71], [2.16, 8.26, 2.32], [5.53, 6.85, 4.62], [11.85, 2.07, 10.3], [5.91, 1.34, 0.54], [8.12, 9.1, 6.32], [9.62, 11.46, 5.91], [8.3, 8.89, 0.39], [6.47, 5.28, 7.86], [3.37, 5.05, 0.99], [6.96, 0.08, 5.17], [11.03, 7.57, 6.72], [7.83, 11.73, 8.84], [10.06, 7.09, 0.94], [2.88, 1.41, 0.82], [4.1, 5.38, 10.49], [1.82, 8.63, 11.29], [10.85, 10.1, 1.14], [11.13, 8.08, 3.29], [5.03, 10.82, 11.62], [9.12, 10.51, 3.18], [5.72, 2.21, 9.27], [3.24, 6.25, 7.57], [1.64, 1.07, 6.82], [2.95, 3.53, 7.2], [4.04, 9.19, 8.44], [3.09, 4.36, 4.63], [4.41, 0.83, 3.56], [4.67, 8.0, 11.15]]}}, "density": {"method": "The volume that VASP's r²SCAN+rVV10 gave after the learned potential's quench.", "known_error": "It was 4% from the measured density (root mean square) in 45 oxide glasses and dense films.", "g_per_cm3": 6.43}, "thermal_conductivity": {"method": "Calculated by the harmonic theory of Allen and Feldman, in r²SCAN+rVV10 without spin, by our plane-wave PAW DFT code. That relaxed the cell's atoms again at its volume, to 0.003 eV/Å, and found its force constants by perturbation theory, at 500 eV and Γ. They were interpolated to 4×4×4 wavevectors, with the long-ranged forces of the Born charges. A mode's diffusivity sums its couplings to the others by the heat flux, and we gave that sum's delta function a Gaussian's standard deviation of 0.81 meV, which is four spacings of the lower half of the modes. The modes have Bose–Einstein statistics, and the structure is frozen at every temperature. Anharmonicity, the long free paths of sound waves, any electrons' heat and a film's interfaces are left out.", "known_error": "It usually reads low, and it failed its check on films. For about 55 bulk oxide glasses at room temperature, it gave a median 0.8 of the measured value, and 0.65 to 1.1 for eight in ten. About a quarter of those were measured as diffusivities, which we multiplied by our own heat capacities. For 19 oxide and nitride films the median was 0.8 too, but that range was 0.5 to 1.6, and it predicted the changes between one laboratory's films no better than assuming none. In–Zn and In–Ga–Zn oxides read 0.45 to 0.75, and no oxide of Hf or Zr could be checked. Other temperatures are nearly unchecked, and the cold values can be much lower still, as Si₃N₄'s was at 100 K.", "at_300_k_w_per_m_k": 0.602, "along_x_y_and_z_at_300_k_w_per_m_k": [0.577, 0.616, 0.612], "by_temperature_w_per_m_k": {"100 K": 0.364, "150 K": 0.463, "200 K": 0.529, "250 K": 0.572, "300 K": 0.602, "400 K": 0.636, "500 K": 0.654, "600 K": 0.665}}, "dielectric_response": {"method": "Perturbation theory in r²SCAN+rVV10 by our DFT code, on a shifted 2×2×2 mesh, with the ions' part from the harmonic modes at Γ. One soft mode can dominate that part in a cell.", "known_error": "These weren't themselves checked against measurements. In 356 oxide cells both constants were a median 2% above those of a method in VASP, whose static constant erred by about 25% against measured oxides. That one was 1.6 to 1.8 times too high for five of nine films with much La or Zr, and only 0.4 to 0.6 of the four highest measured constants, those of Nb₂O₅, SrTa₂O₆, LaLuO₃ and a bismuth borate.", "electronic_dielectric_constant": 4.15, "static_dielectric_constant": 18.0, "mean_born_charges_e": {"Ba": 2.7, "Hf": 4.15, "La": 3.95, "N": -2.96, "O": -2.54}}, "run_times": ["r²SCAN+rVV10 relaxation, perturbation theory with a field and Allen–Feldman sums in our DFT code (97 atoms): 836 s on 16 vCPUs (AMD EPYC)."]}